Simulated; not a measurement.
{"formula": "AgPtAuO4", "space_group": "Imma", "property": "electric field gradients and quadrupole couplings", "method": {"name": "r²SCAN", "program": "dft", "known_error": "These runs use's own PAW data, which differ from the ground state's."}, "notes": ["The gradients are for atoms at rest. Vzz is the tensor's principal value of largest size. A coupling is the size of eQVzz/h, for the isotope's tabulated quadrupole moment Q (Stone, IAEA, INDC(NDS)-0833, 2021). A site's number counts its element's sites in the structure's order.", "Spin–orbit coupling is left out, which can move the gradients at and beside Pt and Au. In our tests it moved some heavy elements' by next to nothing, and Bi's in Bi₂Se₃ by over half.", "The remaining notes are on the crystal's structure and ground state.", "r²SCAN puts Cu's and Ag's filled d levels too high, so such a compound's gap is typically 0.8 to 1.5 eV too narrow, and can close."], "caution": "Some of these results are doubtful; see the notes after them.", "values": {"sites": {"Ag": {"Vzz_1e21_V_per_m2": 7.83, "asymmetry": 0.23}, "Pt": {"Vzz_1e21_V_per_m2": null}, "Au": {"Vzz_1e21_V_per_m2": -16.1, "asymmetry": 0.96, "Vzz_axis": "at 68° to its shortest bond (to O)", "isotope": "197Au", "quadrupole_coupling_size_MHz": 213, "highest_NQR_line_MHz": 122}, "O1": {"Vzz_1e21_V_per_m2": -7.54, "asymmetry": 0.29, "isotope": "17O", "quadrupole_coupling_size_MHz": 4.67, "highest_NQR_line_MHz": 1.38}, "O2": {"Vzz_1e21_V_per_m2": -13.3, "asymmetry": 0.34, "isotope": "17O", "quadrupole_coupling_size_MHz": 8.24, "highest_NQR_line_MHz": 2.42}}}, "structure": {"cell": {"a": 5.964, "b": 6.206, "c": 10.301}, "sites": [["Ag", "4e", 0, 0.25, 0.6565], ["Pt", "4a", 0, 0, 0], ["Au", "4c", 0.25, 0.25, 0.25], ["O", "8h", 0, 0.0398, 0.1932], ["O", "8i", 0.2155, 0.25, 0.9841]], "relaxed_in": "r²SCAN", "starting_structure": "a calculated one from the Alexandria database"}, "ground_state": {"method": "r²SCAN", "program": "dft", "energy_above_hull_meV_per_atom": 97, "magnetic_order": "none"}, "notes_on_the_results": {"notes": ["In 10²¹ V/m², Vzz comes out as +10.7 (asymmetry 0.64) at Pt. That isn't given as a value, since it's what is left of large parts that cancel, on which our codes have disagreed.", "By Löwdin's projections in the DFT code, Au's d orbitals hold 9.11 electrons, and dxy + dx²−y² − (dxz + dyz)/2 − dz² is −0.42, with z along the axis of Vzz. These counts move charge from anions to cations, so they compare only between sites with like neighbours, and to about 0.03 electron. A positive imbalance makes Vzz more positive, but uneven p orbitals, which aren't counted, often outweigh it.", "The gradient at Au is less sure than the known error says. Those of linear gold(I) were 11 to 38% too small, and those of square-planar gold(III) up to 1.9 mm/s off, most of all where the measured one is near zero.", "At Ag, O1 and O2, a coarser mesh of k-points may change the gradient by up to a quarter, or by 0.04 × 10²¹ V/m² where it is small.", "Where the asymmetry is near 1, Vzz's sign and axis say little."]}, "run_times": {"this_property": ["r²SCAN single point with electric field gradients (14 atoms, 960 k-points): 2.1 min on 4 vCPUs (Intel Xeon).", "r²SCAN single point with electric field gradients on a coarser k-mesh as a check (14 atoms, 576 k-points): 44 s on 4 vCPUs (Intel Xeon).", "r²SCAN single point (14 atoms, 576 k-points): 14 s on 16 vCPUs (AMD EPYC).", "Together these used 15 vCPU-minutes."]}}